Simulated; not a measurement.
{"formula": "MnZrF6·5H2O", "space_group": "C2", "property": "spontaneous polarisation and its reversal", "method": {"name": "r²SCAN+U+rVV10 (U = 1.7 eV on Mn), by the Berry phase along a path from a relaxed non-polar structure, at 0 K", "program": "The DFT code, with our own scripts for that structure, the path, the branch and the barrier", "known_error": "In our only test against measurement of a route that moves protons, the tilting of thiourea's molecules, the polarisation was 1.9 times the measured one, and in ice a route that passes them between molecules gave one opposite to the molecules' own dipoles."}, "notes": ["The polarisation is the change from the reference, a non-polar structure halfway to the reversed crystal, on the one branch that the Berry phase follows over 7 points of a path from there to the crystal, which are interpolated and not relaxed. It is the charge that this route carries, and one that moves other atoms, or turns whole molecules, can give another size or the opposite sign.", "Protons move on this route. One that turns whole molecules or groups right over isn't tried, and may be far easier, with a polarisation of another size or the opposite sign.", "The reference was relaxed with its symmetry held, and is given with its own axes, origin and order of sites.", "Of six far references that were found, DFT was given only the two that a learned potential, PET-OMat, chose after relaxing each itself. No value here is the potential's.", "References were sought only in the crystal's primitive cell. An antipolar order that needs a larger cell wasn't tried, and could lie far lower, even below the crystal.", "The remaining notes are on the crystal's structure and ground state.", "In our tests on five chlorides and bromides, the gap in r²SCAN with a U was up to 1.5 eV too narrow. We have tested no fluoride, whose gap may be several eV too narrow.", "r²SCAN+U+rVV10 can choose the wrong magnetic order, or give one to a crystal that really has none."], "caution": "Some of these results are doubtful; see the notes after them.", "values": {"spontaneous_polarisation_μC_per_cm2": 0.7, "switching_barrier_upper_bound_meV_per_atom": 38.5, "polar_well_depth_upper_bound_meV_per_atom": 30.1, "ideal_switching_field_upper_bound_MV_per_cm": null, "its_components_along_the_axes_μC_per_cm2": {"b": -0.7}, "quanta_between_branches_μC_per_cm2": {"b": 28.3}, "shifts_along_the_polarisation_Å": {"Mn": 0.0, "Zr1": -0.02, "Zr2": 0.03, "O1": 0.1, "O2": -0.17, "O3": 0.22, "O4": 0.02, "O5": 0.0, "H1": 0.13, "H2": -0.15, "H3": 0.09, "H4": 0.56, "H5": 0.1, "H6": 0.19, "H7": -0.19, "H8": -0.01, "H9": -0.33, "H10": 0.08, "F1": 0.0, "F2": 0.0, "F3": -0.01, "F4": 0.01, "F5": -0.02, "F6": 0.02}, "reference_band_gap_eV": 4.04, "reference_energy_above_the_crystal_meV_per_atom": 30.1, "reference_structure": {"space_group": "C2/m", "cell": {"a": 15.56, "b": 7.434, "c": 8.393, "beta": 121.67}, "sites": [["Mn", "4i", 0.2317, 0, 0.6789], ["Zr", "4g", 0, 0.2462, 0], ["O", "4i", 0.1933, 0, 0.8866], ["O", "4i", 0.2586, 0, 0.4604], ["O", "4i", 0.3773, 0, 0.2526], ["O", "8j", 0.1384, 0.2543, 0.561], ["H", "4i", 0.1255, 0, 0.8642], ["H", "4i", 0.1976, 0, 0.3367], ["H", "4i", 0.2411, 0, 0.0199], ["H", "4i", 0.4283, 0, 0.213], ["H", "8j", 0.0791, 0.2301, 0.4353], ["H", "8j", 0.1201, 0.3849, 0.6724], ["H", "8j", 0.1837, 0.3482, 0.5423], ["F", "4i", 0.0892, 0, 0.0958], ["F", "4i", 0.497, 0, 0.1387], ["F", "8j", 0.0113, 0.1832, 0.776], ["F", "8j", 0.1481, 0.3166, 0.1576]]}}, "structure": {"cell": {"a": 15.563, "b": 7.482, "c": 8.67, "beta": 122.87}, "sites": [["Mn", "4c", 0.2284, 0.0005, 0.771], ["Zr", "2a", 0, 0.2499, 0], ["Zr", "2a", 0, 0.7515, 0], ["O", "4c", 0.1226, 0.488, 0.503], ["O", "4c", 0.1286, 0.7693, 0.7163], ["O", "4c", 0.128, 0.2261, 0.7118], ["O", "4c", 0.2061, 0.9988, 0.5087], ["O", "4c", 0.2449, 0.5004, 0.9465], ["H", "4c", 0.0659, 0.2133, 0.7157], ["H", "4c", 0.0675, 0.7906, 0.7211], ["H", "4c", 0.076, 0.4896, 0.3689], ["H", "4c", 0.1145, 0.3109, 0.6128], ["H", "4c", 0.1143, 0.6031, 0.5467], ["H", "4c", 0.1407, 0.9762, 0.3959], ["H", "4c", 0.1694, 0.6789, 0.812], ["H", "4c", 0.1943, 0.0018, 0.0613], ["H", "4c", 0.2064, 0.3931, 0.8783], ["H", "4c", 0.239, 0.4908, 0.515], ["F", "4c", 0.0097, 0.5014, 0.1435], ["F", "4c", 0.0203, 0.1839, 0.2437], ["F", "4c", 0.0248, 0.8187, 0.2484], ["F", "4c", 0.0897, 1.0003, 0.0683], ["F", "4c", 0.1501, 0.6866, 0.1136], ["F", "4c", 0.1503, 0.315, 0.1129]], "relaxed_in": "r²SCAN+U+rVV10 (U = 1.7 eV on Mn)", "starting_structure": "a calculated one from the Materials Project"}, "ground_state": {"method": "r²SCAN+U+rVV10", "program": "dft", "energy_above_hull_meV_per_atom": 0, "magnetic_order": "antiferromagnetic"}, "notes_on_the_results": {"notes": ["The shifts of the crystal's sites run from the reference to the crystal, and are measured from the mean of the F atoms. The largest shift in any direction is 0.72 Å, of H.", "The path has a hump, 57% of the way from the crystal to the reference. It may be far smaller or absent on a better path, and another route could be easier. Without the hump, the barrier would be the reference's own height.", "No switching field is given, since the polarisation is under 1 μC/cm².", "The path has a gap at every point that was calculated.", "The search went on to far references, which take a large shear, or a shift of over 1.2 Å for some atom or 0.56 Å as a root mean square. Their paths' values are printed only for comparison, since a real crystal may well not switch by so long a route.", "A far one, in space group I222, lies 46.6 meV per atom above the crystal. Its unrelaxed path's barrier is 495 meV per atom, and it carries 0.7 μC/cm²."]}, "run_times": {"this_property": ["r²SCAN+U+rVV10 relaxation, 8 runs (46 atoms, spin-polarised): from 19 s (24 k-points, 2 steps) to 2.6 min (3×3×3 k-mesh, 30 steps) on 16 vCPUs (AMD EPYC), summing to 8.6 min.", "r²SCAN+U+rVV10 single point with band energies, 4 runs (46 atoms, spin-polarised): from 37 s (96 k-points, bands at 15 k-points) to 87 s (120 k-points, bands at 78 k-points) on 16 vCPUs (AMD EPYC), summing to 4.2 min.", "r²SCAN+U+rVV10 single point with Berry-phase polarisation, 28 runs (46 atoms, spin-polarised): from 20 s (48 k-points) to 54 s (4×4×4 k-mesh) on 16 vCPUs (AMD EPYC), summing to 18 min.", "The learned potential PET-OMat, screening of polarisation-switching paths (46 atoms, 6 paths): 1.8 min on 4 vCPUs (AMD EPYC).", "Together these used 8.4 vCPU-hours."]}}